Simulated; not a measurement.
{"formula": "Mg2CuAu4Sn", "space_group": "R-3m", "property": "Mössbauer parameters", "of": {"nucleus": "119Sn"}, "method": {"name": "r²SCAN", "program": "dft", "known_error": "In our tests its isomer shifts missed 27 measured ones by 0.12 mm/s on average, and its splittings were typically a quarter off, and too large for tin(II)."}, "notes": ["The parameters are for atoms at rest. Velocities are for the γ ray of 23.87 keV. The splitting has the sign of eQVzz, for the excited level's tabulated quadrupole moment Q of −132 mb (Stone, IAEA, INDC(NDS)-0833, 2021).", "The isomer shift is against CaSnO₃ or SnO₂, from the density at the nucleus by a straight line that is fitted to the measured shifts of 27 sites. How well it ranks similar crystals hasn't been tested.", "Spin–orbit coupling is left out, which can move the gradients at and beside Au and Sn. In our tests it moved some heavy elements' by next to nothing, and Bi's in Bi₂Se₃ by over half."], "values": {"sites": {"Sn": {"isomer_shift_mm_per_s": 2.07, "quadrupole_splitting_mm_per_s": -0.41, "Vzz_1e21_V_per_m2": 4.91, "asymmetry": 0, "Vzz_axis": "along c (towards a neighbouring Au)"}}}, "structure": {"cell": {"a": 4.572, "c": 23.277}, "sites": [["Mg", "6c", 0, 0, 0.2531], ["Cu", "3a", 0, 0, 0], ["Au", "6c", 0, 0, 0.1155], ["Au", "6c", 0, 0, 0.3687], ["Sn", "3b", 0, 0, 0.5]], "relaxed_in": "r²SCAN", "starting_structure": "a calculated one from the Alexandria database"}, "ground_state": {"method": "r²SCAN", "program": "dft", "energy_above_hull_meV_per_atom": 68, "magnetic_order": "none"}, "notes_on_the_results": {"notes": ["By Löwdin's projections, Sn's valence shell holds 1.72 s and 3.43 p electrons, of which the p orbital along the axis of Vzz holds 1.11 electrons, and the two across it 1.16 each on average. These counts move charge from anions to cations, so they compare only between sites with like neighbours, and to about 0.03 electron. In our tests an imbalance of under 0.2 electron followed the gradient poorly. In a few test crystals an s electron was worth about +3.6 mm/s of shift, and a p electron −0.4."]}, "run_times": {"this_property": ["r²SCAN single point with electric field gradients (8 atoms, 2,916 k-points): 20 s on 16 vCPUs (AMD EPYC).", "r²SCAN single point with electric field gradients (8 atoms, 1,372 k-points): 29 s on 4 vCPUs (AMD EPYC).", "r²SCAN single point (8 atoms, 784 k-points): 26 s on 4 vCPUs (AMD EPYC).", "Together these used 9.0 vCPU-minutes."]}}